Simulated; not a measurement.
{"film": "amorphous In–Zn oxide (In:Zn = 2:1)", "defect": "one H in an oxygen vacancy", "series": "Single H atoms in oxygen vacancies in amorphous In–Zn oxide (In:Zn = 2:1), from site to site", "method": "Plane-wave PAW DFT in our DFT code, at the one k-point (¼, ¼, ¼) and at the film's own fixed lattice. r²SCAN found the structures, with the middle of a smooth cutoff at 330 eV in the searches and then at 540 eV. HSE06, DD-PBE0 and HISS are single points at those structures, at 510 eV. DD-PBE0 has 1/ε∞ = 0.246 of exact exchange, by the film's calculated ε∞, and HISS is a double range-separated hybrid. An even number of electrons was relaxed without spin, and then tested for a lower magnetic state in r²SCAN, but in the hybrids only at saddles with a narrow gap. \"HSE06, relaxed\" is no single point, but has each structure converged again in HSE06. At each charge DFT relaxed starting structures about the site, and for a full shell that stayed there a learned potential proposed more. The lowest form at the site was taken, which needn't be the lowest in the cell. Where hops were searched, it then settled, step by step, into any lower minimum that it reaches with its electrons kept, either over less than 0.2 eV or, if that minimum is no hop away, by a way no higher than its lowest hop. Values are for the settled form unless they say otherwise. Only forms with the H on metal were searched, and a hydroxyl beside trapped electrons may lie lower. Further electrons count as the defect's if a metal within 4.2 Å of the H has a good share of them, so their trap may be a new bond beside it. Some starts at −1 moved metals or an O by 1 to 3 Å to make room for one, and how fast such a form arises is unknown. The learned potential followed up only the first round of those starts, and only where that gave a new or lower form. A formation energy has the Fermi level at the conduction edge, counts O from ½O₂ and H from ½H₂ at rest, and has Kumagai and Oba's correction for a charge's images. A level (q/q′) is the Fermi level at which those charges tie. Levels are counted from the same method's conduction edge in the perfect cell, with its atoms at rest, so a negative one is in the gap and a positive one in the band. That edge is at Γ, from a 2×2×2 mesh. Electrons that spread over more than a quarter of the atoms are the band's, and give no value. Atoms' shares and charges, lengths and harmonic wavenumbers are r²SCAN's. A free energy adds the ideal gas and three modes for each atom that comes or goes, and no other change in the film's vibrations or edges. To see whether the glass itself had relaxed, each full shell's form was undone, with any missing O put back in the best of up to 25 holes. A form one hop away wasn't, and may include such a gain. It's the end of one of the lowest few hops, and others may end lower. In, Ga and Zn count as bonded to O within 2.65, 2.35 and 2.5 Å, and to H within 2.45, 2.2 and 2.25. A bond to O is broken or made if it passes that by 0.15 Å on both sides. Coordinates are in Å from the O, the vacant site, the H or the middle of two H.", "film's_making": "The film is modelled by 8 cubic, periodic and stoichiometric cells of 168 atoms, with no surface and no hydrogen of their own. A learned potential cooled each from a melt, at 30 K/ps from 1,900 to 700 K, at no pressure. Most compositions were cooled more slowly, but those like this one then tend to crystallise. r²SCAN relaxed the cells to zero pressure, though a cube keeps a shear stress of about 1 GPa, and aged them: it put a vacancy (neutral, and +2) or a proton at each O, or a hydride beside each metal atom, relaxed, undid that and relaxed again, and kept any form that was over 0.04 eV lower with no O–O or metal–metal bond. A wider search can still find lower ones. A sputtered or ALD film isn't made so, and its structure may differ.", "known_errors": "At 34 sites r²SCAN's search was repeated with twice the effort and another seed. Of their 60 forms, 49 kept their energy within 0.05 eV. Seven came out lower, by up to 0.4 eV (about 30% of r²SCAN's gap), and four higher, by up to 0.75. Forms in five compositions were relaxed again in cells eight times as large, in r²SCAN at the lower cutoff and with no new search. Some bare vacancies then gave their electrons to the band, and fell by 0.4 to 1.5 eV (30% of r²SCAN's gap or more), so the small cell can hold forms that a film wouldn't. They were all three neutral ones whose filled level lay within 0.3 eV of the conduction edge, three of 13 from there to 0.7, and seven of nine at +1 within 0.6, but none of 13 deeper forms. With electrons kept at the defect, 39 levels moved by 0.05 eV (root mean square; 4% of that gap), and 81 formation energies by 0.06, but 20 others, in which more than five atoms move over 0.5 Å, by 0.18 (15%). At the same structures, 16 r²SCAN levels differed in VASP by 0.04 eV, and 40 formation energies by 0.07 (root mean squares; 3 and 5% of the gap). From each method's conduction edge, 29 levels lay on average 0.57 eV higher in r²SCAN than in the RPA with G₀W₀'s edge, and 0.40 higher in HSE06 (19 and 14% of G₀W₀'s gap). DD-PBE0's and HISS's differed from the RPA's by 2 and 5% of it (root mean squares), though their gaps are 17% wider. Those tests were made before starts that rearrange the film were added at −1. With about twice the starts, that form's energy then stayed within 0.05 eV at 11 of 16 sites, fell at two, by up to 0.7 eV (about half of r²SCAN's gap), and rose at three, by up to 0.5. In cells eight times as large, 20 forms with two electrons trapped beside one H were relaxed again too. Five of the nine whose filled level lay over r²SCAN's conduction edge or within 0.3 eV of it gave them to the band, but none of 11 deeper ones. With their electrons kept, their levels moved by 0.05 eV (root mean square; 3% of r²SCAN's gap). ", "lab_check": "We found no measured thermodynamic level or formation energy of this defect in an amorphous film, so those and their trends with composition are unchecked. In crystalline ZnO, r²SCAN makes H on an O site a shallow donor, as is observed. Five of hydrogen's harmonic wavenumbers in crystalline ZnO and In₂O₃ were 5.3% from measured ones in r²SCAN (root mean square, with the stretches' anharmonicity taken out), which just misses our bar of 5%. This defect's two were 8% low and 5% high. HSE06's gap of amorphous InGaZnO₄ is 21% under measured ones, and DD-PBE0's and HISS's are 8 to 9% over.", "cell": {"atoms": "In48 Zn24 O96", "side_Å": 13.02, "film's_density_g/cm³": 6.48}, "site": "cell 4, site 160 (In4Zn), an O that was chosen at random, apart from its cell's others", "that_O_in_the_perfect_film": {"its_metals_(and_how_many_O_each_has)": "Zn at 2.08 Å (5 O), In at 2.17 Å (5 O), In at 2.26 Å (5 O), In at 2.40 Å (6 O), In at 2.43 Å (6 O)", "Bader_charge_e": -1.31, "electron's_potential_energy_over_the_mean_at_O_eV": -0.06, "atoms_within_3.5_Å_xyz": "O 0.00 0.00 0.00; Zn -0.57 -0.19 -1.99; In -1.99 0.30 0.81; In 0.06 -2.24 0.31; In 0.15 2.37 -0.36; In 2.18 0.07 1.06; O 0.47 1.51 -2.27; O -1.78 -1.73 1.21; O -0.86 2.16 1.50; O 0.39 -2.17 -1.74; O -2.67 0.38 -1.35; O 1.96 2.15 0.84; O 1.96 -2.03 1.27; O 2.96 -0.24 -0.92; O 1.20 0.20 3.01"}, "cell's_gap_eV": {"r²SCAN": 0.88, "HSE06": 1.9, "DD-PBE0": 2.55, "HISS": 2.79, "HSE06, relaxed": 1.97}, "calculated_static_permittivity_in_the_correction": 14.2, "charges": [{"charge": "+1", "starting_structures": "27", "hydrogen_is": "H on metal", "hydrogen": [{"nearest_O_Å": 2.527, "its_metals": "Zn at 1.74 Å (4 O), In at 2.15 Å (4 O), In at 2.21 Å (4 O)", "Bader_charge_e": -0.5}], "from_the_chosen_site_Å": 0.46, "film's_change": {"furthest_move": "O by 0.88 Å", "move_over_0.5_Å": "1 O", "bonds_broken": "1 Zn–O", "bonds_made": "1 In–O"}, "atoms_within_3.5_Å_xyz": "H 0.00 0.00 0.00; Zn -0.33 -0.01 -1.71; In -1.88 0.42 0.95; In 0.39 -2.09 0.62; O 0.70 -1.96 -1.43; O -1.44 -1.51 1.49; O -0.59 1.96 1.62; O 0.71 1.69 -1.89; In 0.42 2.67 -0.06; O -2.47 0.61 -1.13; In 2.70 0.34 1.59; O 2.24 -1.75 1.56; O 3.20 0.04 -0.51; O 2.19 2.34 1.15", "H's_wavenumbers_cm⁻¹": [1198, 903, 806], "formation_energy_eV": {"r²SCAN": 2.64, "HSE06": 2.57, "DD-PBE0": 2.86, "HISS": 3.15, "HSE06, relaxed": 2.62}, "of_which_the_images'_correction_in_r²SCAN_eV": 0.07, "to_add_for_a_free_energy_eV": {"for its H, against 0.05 bar of H₂": {"100 °C": 0.3, "250 °C": 0.42}, "note": "Those two gases can't be in equilibrium together. In H₂, water sets a far lower potential for O, which wasn't calculated."}}, {"charge": "0", "starting_structures": "8, of which 7 gave electrons to the conduction band", "hydrogen_is": "H on metal", "hydrogen": [{"nearest_O_Å": 2.606, "its_metals": "In at 1.91 Å (4 O), In at 1.96 Å (4 O)", "Bader_charge_e": -0.45}], "trapped_electrons": {"of_the_highest_filled_level": "In with 4 O has 18% (and gains 0.31 e), In with 4 O has 16% (and gains 0.40 e)", "closest_of_those_metals": "In–In at 3.41 Å, against 3.81 in the perfect film"}, "from_the_chosen_site_Å": 1.08, "film's_change": {"furthest_move": "O by 2.80 Å", "move_over_0.5_Å": "5 O, 2 Zn and 1 In", "bonds_broken": "2 In–O and 2 Zn–O", "bonds_made": "5 In–O and 1 Zn–O"}, "trapped_electrons'_Kohn–Sham_level_eV": {"r²SCAN": -0.01, "HSE06": -0.51, "DD-PBE0": -1.13, "HISS": -1.05}, "formation_energy_eV": {"r²SCAN": 5.25, "HSE06": 5.29, "DD-PBE0": 5.29, "HISS": 5.82}}, {"charge": "−1", "starting_structures": "109, of which 91 gave electrons to the conduction band, 1 went to another place or bonding and 2 trapped their charge elsewhere in the film", "hydrogen_is": "H on metal", "hydrogen": [{"nearest_O_Å": 2.625, "its_metals": "Zn at 1.81 Å (3 O), In at 1.97 Å (4 O)", "Bader_charge_e": -0.49}], "trapped_electrons": {"of_the_highest_filled_level": "In with 3 O has 20% (and gains 0.76 e), In with 4 O has 12% (and gains 0.42 e)", "closest_of_those_metals": "In–In at 3.01 Å, against 3.81 in the perfect film"}, "from_the_chosen_site_Å": 0.66, "film's_change": {"furthest_move": "O by 2.83 Å", "move_over_0.5_Å": "5 O, 2 Zn and 2 In", "bonds_broken": "4 In–O and 2 Zn–O", "bonds_made": "5 In–O and 1 Zn–O"}, "atoms_within_3.5_Å_xyz": "H 0.00 0.00 0.00; Zn -1.09 0.03 -1.44; In 0.44 -1.90 0.20; O -1.33 -1.98 -1.09; O -0.55 1.94 1.73; In -2.00 0.38 1.77; O 0.66 1.95 -1.86; In 0.27 2.77 0.01; O 1.35 -2.06 -1.62; O 2.17 -1.54 1.49; In 2.59 0.52 1.62; O -2.76 0.93 -1.18; O 3.19 0.34 -0.45; O -0.75 -0.32 -3.32", "H's_wavenumbers_cm⁻¹": [1135, 923, 623], "trapped_electrons'_Kohn–Sham_level_eV": {"r²SCAN": -0.55, "HSE06": -1.19, "DD-PBE0": -1.82, "HISS": -1.8, "HSE06, relaxed": -1.23}, "formation_energy_eV": {"r²SCAN": 5.21, "HSE06": 4.94, "DD-PBE0": 4.65, "HISS": 5.04, "HSE06, relaxed": 4.91}, "of_which_the_images'_correction_in_r²SCAN_eV": 0.11, "to_add_for_a_free_energy_eV": {"note": "Those two gases can't be in equilibrium together. In H₂, water sets a far lower potential for O, which wasn't calculated."}}], "level_(+1/−1)_from_the_conduction_edge_eV": {"r²SCAN": 1.28, "HSE06": 1.19, "DD-PBE0": 0.89, "HISS": 0.95, "HSE06, relaxed": 1.14}, "stable_charge_at_the_conduction_edge,_before_any_hop": {"r²SCAN": "+1", "HSE06": "+1", "DD-PBE0": "+1", "HISS": "+1", "HSE06, relaxed": "+1"}, "those_methods_agree_on_it": true, "formation_energy_of_this_site's_vacancy_with_no_H,_before_any_settling_elsewhere,_by_charge_eV": {"+2": {"r²SCAN": 1.99, "HSE06": 2.01, "DD-PBE0": 2.6, "HISS": 2.94, "HSE06, relaxed": 2.1}}, "energy_of_filling_it_from_H₂,_for_each_H,_with_electrons_at_the_conduction_edge_eV": {"from charge +2 to +1": {"r²SCAN": 0.65, "HSE06": 0.56, "DD-PBE0": 0.26, "HISS": 0.21, "HSE06, relaxed": 0.52}}, "notes": ["At charge 0, in r²SCAN, HSE06 and relaxed HSE06, the highest filled level lies over the conduction edge or within 0.6 eV of it, so in a larger cell the band may take its electrons.", "At charge 0, the program warns of unconfirmed_state in relaxed HSE06.", "At charge 0, relaxing in HSE06 led to another structure, with a move of 0.8 Å, so that has no value.", "At charge −1, the film doesn't go back once the defect is undone, but in r²SCAN stays 0.24 eV over where it began."], "note_on_the_runs": "A run of rough relaxations has up to four, with the time of all and the steps of the longest.", "run_times": ["rough r²SCAN relaxations of a search, in our DFT code, 61 runs (168 atoms): 55 to 3,888 s each on 4 vCPUs (AMD EPYC, AMD EPYC 9755, Intel Xeon).", "relaxations with a learned potential, and not DFT (168 atoms): 6 s on one shared H100.", "rough r²SCAN relaxations of a search, in our DFT code (168 atoms): 64 s on 8 vCPUs (AMD EPYC).", "r²SCAN relaxation and single point, in our DFT code, 6 runs (168 atoms): 142 to 721 s each on 8 vCPUs (AMD EPYC, AMD EPYC 9755).", "single points in HSE06, DD-PBE0, HISS, with the search for lower states, in our DFT code, 2 runs (168 atoms): 38 to 42 s each on one H200.", "HSE06 relaxation and single point, in our DFT code, 2 runs (168 atoms): 21 to 23 s each on one H200.", "r²SCAN force constants by finite differences, in our DFT code, 3 runs (168 atoms): 145 to 351 s each on 8 vCPUs (AMD EPYC, AMD EPYC 9755).", "single points in HSE06, DD-PBE0, HISS, with the search for lower states, in our DFT code, 2 runs (168 atoms): 46 to 150 s each on one H100.", "HSE06 relaxation and single point, in our DFT code, 2 runs (168 atoms): 22 to 76 s each on one H100.", "the molecule O₂ in each method, in our DFT code (2 atoms): 246 s on 8 vCPUs (AMD EPYC).", "the molecule H₂ in each method, in our DFT code (2 atoms): 141 s on 8 vCPUs (AMD EPYC).", "single points in r²SCAN, HSE06, DD-PBE0, HISS, with the search for lower states, in our DFT code (168 atoms): 123 s on one H200.", "single points in HSE06, with the search for lower states, in our DFT code (168 atoms): 38 s on one H200."]}